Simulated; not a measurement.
{"formula": "Ra3Ta2O8", "space_group": "R-3m", "property": "refractive index and optical absorption", "method": {"name": "r²SCAN by independent particles, moved to HSE06's gap, without excitons, local fields, phonons or spin–orbit coupling", "program": "dft", "known_error": "In our tests on 54 crystals with direct gaps over 1.2 eV, it missed the refractive index measured below the gap by 3% on average, while Abbe numbers were about a quarter too high, and absorption near the edge was often only half the measured."}, "notes": ["The onsets share the error of HSE06's gap. In our tests on 35 oxides of early transition metals to which it gave over 4 eV, HSE06's gap was always wider than the measured one, mostly an edge of absorption, by 1.0 eV on average.", "The remaining notes are on the crystal's structure and ground state.", "Nearly all the compounds of Ra from which the hull is built are copies of like elements' compounds, so a missing competing phase is likelier than usual.", "In a wide-gap oxide of Ti, V, Nb, Ta, Mo or W, the gap in r²SCAN is typically 0 to 15% below the measured edge of absorption, by our tests."], "structure": {"cell": {"a": 6.17, "c": 21.941}, "sites": [["Ra", "3a", 0, 0, 0], ["Ra", "6c", 0, 0, 0.2007], ["Ta", "6c", 0, 0, 0.4062], ["O", "6c", 0, 0, 0.3223], ["O", "18h", 0.1637, 0.8363, 0.5656]], "relaxed_in": "r²SCAN", "starting_structure": "a guess, made by putting other elements into another crystal's structure, with its cell estimated from like compounds, by learned potentials and a fit to DFT's volumes"}, "values": {"refractive_index_at_long_wavelengths": 1.88, "electronic_permittivity": 3.53, "refractive_index_at_589_nm": 1.91, "refractive_index_at_589_nm_by_polarisation": {"across c": 1.9, "along c": 1.91}, "birefringence_at_long_wavelengths": 0.009, "birefringence_at_589_nm": 0.009, "abbe_number": 46, "onset_of_direct_absorption_at_1_per_μm_eV": 6.0, "onset_above_band_gap_eV": 0.3, "onset_of_direct_absorption_at_10_per_μm_eV": 6.83, "direct_absorption_at_589_nm_per_μm": 0, "efficiency_of_an_ideal_solar_cell_0.5_μm_thick_by_direct_absorption_percent": 0.0}, "ground_state": {"method": "r²SCAN", "program": "dft", "energy_above_hull_meV_per_atom": 22, "magnetic_order": "none"}, "notes_on_the_results": {"notes": ["Every transition is moved up by 0.81 eV, which makes the least direct gap 5.82 eV, as in HSE06. The band gap in HSE06 is 5.71 eV, and without phonons nothing is absorbed between the two.", "The transition across r²SCAN's least direct gap, at Γ, is weak: its Kane energy 2|p|²/m is 0.54 eV, as a mean over polarisations (0.00 across c and 1.6 along c). That is summed over the 2 transitions within about 0.03 eV of the lowest. The first transition at that point whose mean Kane energy is 1 eV or more lies 0.09 eV higher.", "The polarisations' onsets lie close together: their spread, from where one reaches 1 per μm to where all do, is 0.04 eV.", "Up to 13 eV, the mean ε₂, smoothed by 0.1 eV, has peaks of 6.2 at 7.8 eV and 5.9 at 9.7 eV."]}, "run_times": {"this_property": ["HSE06 single point with band energies (13 atoms, 25 k-points, bands at 4 k-points): 28 s on 16 vCPUs (Intel Xeon).", "r²SCAN single point with independent-particle optics, 2 runs (13 atoms, 108 k-points): 28 s (1 k-point for the optics, 54 empty bands) and 10 min (73 empty bands, k·p interpolation between the k-points) on 4 vCPUs (Intel Xeon).", "Together these used 51 vCPU-minutes."]}}